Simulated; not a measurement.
{"formula": "CuInSeS", "space_group": "Cc", "property": "point defect", "of": {"defect": "Tb on In's site"}, "method": {"name": "HSE06 supercell at one k-point, with the atoms held where r²SCAN left them after a search in PBEsol, and corrected for its size, with the 4f electrons of Tb held in the core, as many as Tb³⁺ has", "program": "VASP 6.6.1, with our DFT code for the band gap and the permittivities, and pydefect 0.10.1 for the correction", "known_error": "This sort of defect wasn't checked systematically, but donors' levels deeper than 0.1 eV were 0.3 eV from measured ones on average, and anion vacancies' 0.5 eV; any level at which the 4f shell of Tb gains or loses an electron is missing, and so is any charge that needs one."}, "notes": ["Charges from +2 to −2 were calculated, in a supercell of 48 atoms whose images lie 10.6 Å apart. There, at one mean-value k-point, away from Γ, VASP relaxed 17 defect structures with PBEsol, and then, with r²SCAN, the best at each charge that the defect held. A relaxation stops, often at its first step in the second functional, once it is predicted to gain under 4 meV more in the first or 8 meV in the second, and that gain is counted. One that runs out of steps may have up to 50 meV left. The size correction (after Kumagai and Oba) uses a static permittivity of 11.5 to 12.0 by axis, from our DFT code's perturbation theory with r²SCAN. That functional gives this crystal a direct gap of only 0.25 eV, so the permittivity is a rough one, from a coarse k-mesh that avoids the points of high symmetry.", "VASP then ran HSE06 on one of the defect's structures and on the perfect cell, with the atoms held. Those are the states that were stable in r²SCAN or might become so, and the hybrid hasn't tested any other charge. The valence-band top is the perfect cell's highest level, moved by r²SCAN's step from its k-point to the true top, and the gap of 1.0 eV is HSE06's by our DFT code.", "The 4f electrons of Tb are held in the core, so any band edge, level or trapping that they would bring is left out.", "An electron that might trap itself beside it wasn't sought. Only the nearest neighbours are listed, so longer bonds may be left out.", "The remaining notes are on the crystal's structure and ground state.", "r²SCAN puts Cu's and Ag's filled d levels too high, so such a compound's gap is typically 0.6 to 1.1 eV too narrow, and can close."], "structure": {"cell": {"a": 8.006, "b": 8.007, "c": 6.958, "beta": 125.06}, "sites": [["Cu", "4a", 0, 0.1088, 0], ["In", "4a", 0.0193, 0.3709, 0.4992], ["Se", "4a", 0.3713, 0.1419, 0.2489], ["S", "4a", 0.401, 0.3873, 0.7497]], "relaxed_in": "r²SCAN", "starting_structure": "a calculated one from the Open Quantum Materials Database"}, "values": {"host_band_gap_eV": 1.0, "stable_charges": [0], "transition_levels": []}, "ground_state": {"method": "r²SCAN", "program": "our DFT code", "energy_above_hull_meV_per_atom": 2, "magnetic_order": "none"}, "notes_on_the_results": {"notes": ["The defect is neutral at every Fermi level, with no level found in the gap. No positive state was found to be stable in the gap. No negative state was found to be stable in the gap.", "Counting from the valence-band top, the study from r²SCAN's energies, in the same gap, has no level in the gap.", "At a charge of 0, it has 2 S at 2.61 Å and 2 Se at 2.74 Å, where In had 2 S at 2.51 Å and 2 Se at 2.60 Å."]}, "run_times": {"this_property": ["Our DFT code, r²SCAN single point (8 atoms, 60 k-points): 11 s on 4 vCPUs (AMD EPYC).", "Our DFT code, HSE06 single point with band energies (8 atoms, 75 k-points, bands at 1 k-point): 77 s on 16 vCPUs (AMD EPYC).", "Our DFT code, r²SCAN single point with band energies (8 atoms, 5×5×5 k-mesh, bands at 4 k-points): 16 s on 4 vCPUs (AMD EPYC).", "Our DFT code, r²SCAN DFPT permittivity and Born charges with their ground state (8 atoms, 48 k-points): 2.9 min on 16 vCPUs (AMD EPYC).", "Our DFT code, r²SCAN DFPT Γ-point phonons with their ground state (8 atoms, 48 k-points): 13 min on 16 vCPUs (AMD EPYC).", "pydefect, finite-size charge corrections, 14 runs: 2 to 3 s each on 4 vCPUs (AMD EPYC), summing to 32 s.", "Its runs, timed or not, include those on the perfect crystal, and the semilocal search for the defect's structures."]}}